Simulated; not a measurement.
{"formula": "Cu2MgSiSeS3", "space_group": "Cm", "property": "point defect", "of": {"defect": "Mg vacancy"}, "method": {"name": "DD-RSH-CAM supercell at one k-point, with the atoms held where r²SCAN left them after a search in PBEsol, and corrected for its size", "program": "VASP 6.6.1, with our DFT code for the band gap and the permittivities, and pydefect 0.10.1 for the correction"}, "notes": ["Charges from +2 to −2 were calculated, in a supercell of 48 atoms whose images lie 10.1 Å apart. There, at one mean-value k-point, away from Γ, VASP relaxed 27 defect structures with PBEsol, and then, with r²SCAN, the best at each charge that the defect held. A relaxation stops, often at its first step in the second functional, once it is predicted to gain under 4 meV more in the first or 8 meV in the second, and that gain is counted. One that runs out of steps may have up to 50 meV left. The size correction (after Kumagai and Oba) uses a static permittivity of 8.4 to 8.6 by axis.", "Each charge's spin was chosen at a k-point that splits degenerate levels, and in PBEsol unless another came close there, so a higher one may be the true one.", "The remaining notes are on the crystal's structure and ground state.", "r²SCAN puts Cu's and Ag's filled d levels too high, so such a compound's gap is typically 0.6 to 1.1 eV too narrow, and can close."], "caution": "Some of these results are doubtful; see the notes after them.", "structure": {"cell": {"a": 7.73, "b": 7.718, "c": 6.441, "beta": 126.28}, "sites": [["Cu", "4b", 0, 0.236, 0], ["Mg", "2a", 0.4921, 0, 0.4727], ["Si", "2a", 0.9837, 0, 0.4826], ["Se", "2a", 0.3494, 0, 0.746], ["S", "2a", 0.8867, 0, 0.7336], ["S", "4b", 0.3639, 0.2769, 0.234]], "relaxed_in": "r²SCAN", "starting_structure": "a calculated one from the Open Quantum Materials Database"}, "values": {"host_band_gap_eV": 3.37, "stable_charges": [0, -1, -2], "transition_levels": [{"charges": "0/-1", "above_valence_band_eV": 1.22, "below_conduction_band_eV": 2.15}, {"charges": "-1/-2", "above_valence_band_eV": 1.41, "below_conduction_band_eV": 1.95}]}, "ground_state": {"method": "r²SCAN", "program": "our DFT code", "energy_above_hull_meV_per_atom": 15, "magnetic_order": "none"}, "notes_on_the_results": {"notes": ["VASP then ran DD-RSH-CAM on four of the defect's structures and on the perfect cell, with the atoms held. Those are the states that were stable in r²SCAN or might become so, and the hybrid hasn't tested any other charge. The valence-band top is the perfect cell's highest level, moved by r²SCAN's step from its k-point to the true top, and the gap of 3.4 eV is DD-RSH-CAM's by our DFT code. DD-RSH-CAM's share of exact exchange falls from 100% at short range to 16% at long range, which is the inverse of the crystal's electronic permittivity, and is half way between at 0.4 Å. In our tests DD-RSH-CAM gives Cu₂O its measured gap, but makes those of CuCl, CuBr and CuI 0.5 to 0.8 eV too wide.", "As the Fermi level rises through the gap, the defect's charge goes from 0 to −1, then −2. (0/−1) lies 1.22 eV above the valence-band top and 2.15 eV below the conduction-band bottom. (−1/−2) lies 1.41 eV above the valence-band top and 1.95 eV below the conduction-band bottom. No positive state was found to be stable in the gap (though the crossing (+2/0) lies only 0.47 eV inside the valence band).", "Counting from the valence-band top, the study from r²SCAN's energies, in HSE06's gap of 2.7 eV, has (0/−1) at 0.11 eV; (−1/−2) at 0.52 eV. That puts (0/−1) 2.58 eV and (−1/−2) 2.16 eV below HSE06's conduction-band bottom.", "At a charge of −2, its 3 nearest S (at first 2.47 Å away) move about 0.05 Å inwards, and its nearest Se (at first 2.57 Å away) moves about 0.15 Å inwards. At a charge of −1, with one unpaired electron and 89% of the atoms' spin on one Cu, its 3 nearest S (at first 2.47 Å away) move about 0.05 Å inwards, and its nearest Se (at first 2.57 Å away) moves about 0.15 Å inwards. At a charge of 0, with two unpaired electrons and 91% of the atoms' spin on two Cu, its 3 nearest S (at first 2.47 Å away) move about 0.1 Å inwards, and its nearest Se (at first 2.57 Å away) moves about 0.2 Å inwards.", "At a charge of 0, DD-RSH-CAM leaves a force of 1.0 eV/Å, net of any in the perfect cell, on an atom, so that state might gain up to some tenths of an eV by relaxing.", "At a charge of +1 and 0 at least one starting structure didn't settle, or rearranged the whole cell, and is left out. At a charge of 0 or above, the vacancy's holes can bond the anions around it in many ways. So further starting structures brought those anions together, or moved one towards the empty site. The most promising new structures, if any, were also relaxed in r²SCAN, and count where it finds them clearly lower. A still lower one isn't ruled out.", "In r²SCAN another spin lay about as low at a charge of 0. The hybrid wasn't run with that spin, so such a charge may be more stable than it seems here.", "The charge −1 is stable by only 0.09 eV, which is within this method's error, so it may not be stable at all."], "on_the_method": {"known_error": "This sort of defect wasn't checked systematically, but donors' levels deeper than 0.1 eV were 0.4 eV from measured ones on average, and anion vacancies' 0.2 eV."}}, "run_times": {"this_property": ["Our DFT code, r²SCAN DFPT permittivity and Born charges with their ground state (8 atoms, 100 k-points, further k-points of its own for the field's response): 33 s on 16 vCPUs (AMD EPYC).", "Our DFT code, RPA@r²SCAN dielectric matrix at one q-point with its ground state (8 atoms, 4 k-points, 646 empty bands, 150 eV screening cutoff): 18 s on 16 vCPUs (AMD EPYC).", "Our DFT code, DD-RSH-CAM single point (8 atoms, 60 k-points): 59 s on 16 vCPUs (AMD EPYC).", "Our DFT code, DD-RSH-CAM's screened stand-in single point with band energies (8 atoms, 60 k-points, bands at 3 k-points): 82 s on 16 vCPUs (AMD EPYC).", "Our DFT code, r²SCAN single point (8 atoms, 60 k-points): 10 s on 4 vCPUs (AMD EPYC).", "Our DFT code, HSE06 single point with band energies (8 atoms, 60 k-points, bands at 3 k-points): 53 s on 16 vCPUs (AMD EPYC).", "Our DFT code, r²SCAN single point with band energies (8 atoms, 128 k-points, bands at 4 k-points): 16 s on 4 vCPUs (AMD EPYC).", "Our DFT code, r²SCAN DFPT Γ-point phonons, permittivity and Born charges with their ground state (8 atoms, 100 k-points, further k-points of its own for the field's response): 38 s on 16 vCPUs (AMD EPYC).", "pydefect, finite-size charge corrections, 22 runs: 2 to 3 s each on 4 vCPUs (AMD EPYC), summing to 47 s.", "Its runs, timed or not, include those on the perfect crystal, and the semilocal search for the defect's structures."]}}